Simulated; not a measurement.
{"formula": "C18H18Eu2N2O22", "space_group": "P-1", "property": "orbital make-up of the electronic states", "method": {"name": "r²SCAN+rVV10, with Löwdin's projections of the states", "program": "our DFT code", "known_error": "In our tests on 61 crystals, our DFT code and VASP agreed within 0.05 eV on a centre and 1 point on a share nine times in ten, but another choice of orbitals often changes a share by 10 to 60% of itself, and typically moves a centre by 0.1 eV, or by 0.3 for an early metal's d and 0.7 for a metal's p."}, "notes": ["Our DFT code projects the states on free atoms' orbitals, made orthogonal by Löwdin's method, and our own script averages over energy, so counts and shares are approximate.", "A shell's centre is the mean energy of the middle 80% of its filled states, over all its element's atoms, and its marks are the means around their 10% and 90% points. Its count includes its share of the bonds, so a formally empty shell has one too.", "Energies are from the valence-band top, and states are counted down to −12 eV. A shell may have gaps between its marks, so its centre is a mean and needn't be a level. Weight in a distant band can pull a mark far out, and the centre too.", "The shares of the highest filled and the lowest empty state are means over any states that are degenerate with them. Those within 0.3 eV can differ, since a flatter band nearby can outweigh that state.", "The rest of the states lies in shells that aren't named, such as most elements' outer s, or in no orbital, as between the atoms. Most metals' empty p shells aren't projected on, so their neighbours' counts and shares take in part of that weight.", "The d shell of Eu is wide enough to take in part of the neighbours' states, so its weight in the filled states can be too high.", "These states are calculated without spin–orbit coupling, which would split Eu 4f.", "The remaining notes are on the crystal's structure and ground state.", "r²SCAN puts Eu's filled 4f levels too high, which narrows the gap of a compound of divalent Eu or closes it, and its volume can be 5% too small. It also binds trivalent Eu too weakly, by about 0.6 eV for each Eu atom beyond its usual error, in our test against measurement.", "Beside the open 4f shell of trivalent Ce, Eu or Yb, the gap in r²SCAN+rVV10 usually opens at the 4f levels, and was 4 to 8 times too narrow in our tests on five oxides.", "r²SCAN+rVV10 can choose the wrong magnetic order, or give one to a crystal that really has none."], "caution": "Some of these results are doubtful; see the notes after them.", "structure": {"cell": {"a": 7.596, "b": 8.03, "c": 10.493, "alpha": 104.2, "beta": 101.05, "gamma": 92.85}, "sites": [["N", "2i", 0.163, 0.1138, 0.1783], ["H", "2i", 0.1258, 0.1281, 0.2723], ["H", "2i", 0.1379, 0.3701, 0.1865], ["H", "2i", 0.1847, 0.8558, 0.1684], ["H", "2i", 0.2646, 0.6775, 0.9701], ["H", "2i", 0.3291, 0.059, 0.8526], ["H", "2i", 0.302, 0.6048, 0.3464], ["H", "2i", 0.3129, 0.6061, 0.2001], ["H", "2i", 0.3812, 0.6928, 0.7793], ["H", "2i", 0.4623, 0.6936, 0.6524], ["Eu", "2i", 0.3028, 0.3168, 0.6282], ["C", "2i", 0.009, 0.0011, 0.4285], ["C", "2i", 0.0472, 0.5008, 0.4407], ["C", "2i", 0.1778, 0.2516, 0.1302], ["C", "2i", 0.2014, 0.9563, 0.1179], ["C", "2i", 0.2416, 0.2349, 0.0127], ["C", "2i", 0.258, 0.931, 0.9963], ["C", "2i", 0.2724, 0.3908, 0.9624], ["C", "2i", 0.2814, 0.0746, 0.9456], ["C", "2i", 0.477, 0.9526, 0.5521], ["O", "2i", 0.0446, 0.4694, 0.6621], ["O", "2i", 0.0581, 0.1257, 0.6662], ["O", "2i", 0.094, 0.1365, 0.4205], ["O", "2i", 0.2103, 0.472, 0.4559], ["O", "2i", 0.2278, 0.5315, 0.0266], ["O", "2i", 0.2901, 0.7774, 0.9276], ["O", "2i", 0.3434, 0.3735, 0.8622], ["O", "2i", 0.3588, 0.6686, 0.2943], ["O", "2i", 0.385, 0.0258, 0.6316], ["O", "2i", 0.4376, 0.6224, 0.7121], ["O", "2i", 0.4637, 0.1919, 0.4519]], "relaxed_in": "r²SCAN+rVV10", "starting_structure": "a measured one from the Crystallography Open Database"}, "values": {"filled_shells": {"N 2p": {"electrons_per_atom": 3.5, "centre_eV": -6.62, "lower_mark_eV": -11.2, "upper_mark_eV": -2.6}, "H 1s": {"electrons_per_atom": 0.5, "centre_eV": -6.67, "lower_mark_eV": -10.1, "upper_mark_eV": -3.8}, "Eu 5d": {"electrons_per_atom": 1.1, "centre_eV": -4.12, "lower_mark_eV": -7.4, "upper_mark_eV": -1.0}, "Eu 4f": {"electrons_per_atom": 6.2, "centre_eV": -0.89, "lower_mark_eV": -1.6, "upper_mark_eV": -0.3}, "C 2p": {"electrons_per_atom": 2.3, "centre_eV": -5.66, "lower_mark_eV": -10.5, "upper_mark_eV": -1.3}, "O 2p": {"electrons_per_atom": 4.7, "centre_eV": -3.33, "lower_mark_eV": -7.2, "upper_mark_eV": -0.7}}, "shares_within_0.3_eV_of_the_valence_band_top_percent": {"O 2p": 53, "C 2p": 22, "Eu 4f": 19, "N 2p": 1, "Eu 5d": 1, "the rest": 4}, "shares_within_0.3_eV_of_the_conduction_band_bottom_percent": {"Eu 4f": 87, "O 2p": 11, "the rest": 1}, "shares_of_the_highest_filled_state_percent": {"O 2p": 64, "Eu 4f": 23, "C 2p": 7, "Eu 5d": 1, "the rest": 5}, "shares_of_the_lowest_empty_state_percent": {"Eu 4f": 94, "O 2p": 4, "the rest": 1}, "other_spins_edge_below_the_valence_band_top_eV": 0.13, "other_spins_edge_above_the_conduction_band_bottom_eV": 2.51, "top_and_bottom_have_opposite_spins": false}, "ground_state": {"method": "r²SCAN+rVV10", "program": "our DFT code", "energy_above_hull_meV_per_atom": 115, "magnetic_order": "ferromagnetic", "kind_of_order_is_decided_in_this_method": false}, "notes_on_the_results": {"notes": ["What a shell has below the lowest energy that is counted, as in the 2s bands of N, O and F, is left out, so its count can be short. That limit may run through a band here, so the marks and centres of N 2p, H 1s and C 2p may depend on it.", "The remaining notes are on the crystal's structure and ground state.", "Its Eu has a moment of about 6 μB, which marks it as trivalent, or nearly so. The real trivalent ion has no moment in its ground state, since its orbital moment, which is left out here, cancels its spin. r²SCAN+rVV10 also puts its one empty majority-spin 4f level at or just above the Fermi level, which closes any real gap or makes it far too narrow.", "The magnetic order is undecided, since the lowest states are too close to rank with confidence."]}, "run_times": {"this_property": ["Our DFT code, r²SCAN+rVV10 single point with density of states (62 atoms, 48 k-points, 336-point k-mesh for the density of states, spin-polarised): 8.0 min on 16 vCPUs (AMD EPYC)."]}}